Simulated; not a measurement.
{"formula": "Ca2FeNi3As4", "space_group": "P-4m2", "property": "band gap", "method": {"name": "HSE06, without phonons or spin–orbit coupling", "program": "dft", "known_error": "In our tests HSE06 closed several narrow gaps, of up to 0.3 eV, and an optical one of 0.75 eV. A zero can also be false where the real crystal has a lower symmetry."}, "notes": ["The run keeps the crystal's symmetry, so it could miss a gap that needs orbitals or charges to order.", "The remaining notes are on the crystal's structure and ground state.", "r²SCAN puts the magnetic metals Cr, Fe and Co too low in energy beside many of their compounds, so one that has been made can seem unstable, most of all where that element is among its competing phases.", "r²SCAN can give a metal moments that are too large, or that the real one lacks, and can choose the wrong order."], "structure": {"cell": {"a": 4.113, "c": 9.74}, "sites": [["Ca", "2g", 0, 0.5, 0.2554], ["Fe", "1a", 0, 0, 0], ["Ni", "1b", 0.5, 0.5, 0], ["Ni", "2g", 0, 0.5, 0.6199], ["As", "1c", 0.5, 0.5, 0.5], ["As", "1d", 0, 0, 0.5], ["As", "2g", 0, 0.5, 0.8643]], "relaxed_in": "r²SCAN", "starting_structure": "a calculated one from the Alexandria database"}, "values": {"band_gap_eV": 0.0}, "ground_state": {"method": "r²SCAN", "program": "dft", "energy_above_hull_meV_per_atom": 11, "band_gap_eV": 0.0, "magnetic_order": "antiferromagnetic"}, "run_times": {"this_property": ["HSE06 single point with band energies (20 atoms, 75 k-points, bands at 10 k-points, spin-polarised): 2.6 min on 32 vCPUs (AMD EPYC).", "HSE06 single point (20 atoms, 75 k-points, spin-polarised): 2.1 min on 16 vCPUs (AMD EPYC).", "Together these used 1.9 vCPU-hours."]}}